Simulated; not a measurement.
{"formula": "AgRu2(P2O7)2", "space_group": "P-1", "property": "surface energy and work function", "of": {"face": "(0 1 0)", "terminations": ["PO, with half a plane of O at 0.35 Å and O at 0.97 Å beneath it as cut", "half a plane of O, with O at 0.87 Å, P at 1.19 Å, 2 O at 1.73 Å, Ru at 2.04 Å, 2 O at 2.35 Å, P at 2.89 Å, O at 3.21 Å, PO at 3.78 Å, 2 O at 4.10 Å and O at 4.75 Å beneath it as cut"]}, "method": {"name": "r²SCAN on a slab", "program": "dft", "known_error": "In our r²SCAN tests on four faces of Fe and Ni, work functions were 0.25 to 1.0 eV too low, and Fe's mean surface energy matched measurement; other magnets' are untested."}, "notes": ["The cut parts groups that share a corner in the crystal, and leaves the bridging O on only one of them. Such a face may bond again in a way that wasn't found, and lie much lower.", "The slab was started in the crystal's magnetic order, and no other was tried at the face.", "The surface stress is rough: in our test on one face of a metal, it went from 0.8 to 1.9 N/m with the mesh and the thickness.", "The moments are sizes, for each element's outermost atoms, however deep those lie. Each is within a sphere whose radius is about 0.4 of its atom's shortest bond, so a change in that bond at the face changes the value by that alone.", "The cut isn't flat, but goes round some atoms.", "The cut breaks 5.2 Ru–O (2.01 to 2.04 Å), 2.6 Ag–O (2.29 Å) and 2.6 P–O (1.61 Å) bonds per nm², for the two new faces together.", "The slab's two sides differ, so its energy and stress are their means, and any pair of numbers is in the order of the terminations.", "The slab is bare and stoichiometric. A learned potential (PET-OMat) chose its cut and starting positions, from which r²SCAN relaxed it, with its middle held. A reconstruction may have been missed, and no other thickness was tried.", "The remaining notes are on the crystal's structure and ground state.", "Without a U, r²SCAN can turn an insulating oxide or halide with moments into a metal.", "r²SCAN can give a metal moments that are too large, or that the real one lacks, and can choose the wrong order."], "caution": "Some of these results are doubtful; see the notes after them.", "structure": {"cell": {"a": 4.803, "b": 6.994, "c": 8.002, "alpha": 91.06, "beta": 92.6, "gamma": 105.75}, "sites": [["Ag", "1a", 0, 0, 0], ["Ru", "1b", 0, 0, 0.5], ["Ru", "1e", 0.5, 0.5, 0], ["P", "2i", 0.0212, 0.6266, 0.7547], ["P", "2i", 0.3822, 0.7643, 0.3015], ["O", "2i", 0.1347, 0.3264, 0.0915], ["O", "2i", 0.1182, 0.8033, 0.6473], ["O", "2i", 0.184, 0.9024, 0.3047], ["O", "2i", 0.2043, 0.5453, 0.3524], ["O", "2i", 0.278, 0.5478, 0.801], ["O", "2i", 0.3721, 0.1902, 0.5653], ["O", "2i", 0.4705, 0.7527, 0.1211]], "relaxed_in": "r²SCAN", "starting_structure": "a calculated one from the Open Quantum Materials Database", "slab": {"atoms": 42, "thickness_A": 13.5, "surface_cell": {"a": 4.8, "b": 8.0, "gamma": 87.4}}}, "values": {"mean_surface_energy_J_per_m2": 1.26, "work_function_eV": [5.06, 8.4], "mean_tensile_surface_stress_averaged_over_directions_N_per_m": -0.3, "outer_atoms_move_out_from_slab_middle_A": [{"O": -1.12, "P": -1.32}, {"O": 0.17}], "moment_within_spheres_of_topmost_atoms_μB": [{"Ru": 1.45}, {"Ru": 1.3}], "their_moment_within_spheres_in_the_crystal_μB": [{"Ru": 0.9}, {"Ru": 0.84}]}, "ground_state": {"method": "r²SCAN", "program": "dft", "energy_above_hull_meV_per_atom": 0, "magnetic_order": "ferromagnetic"}, "notes_on_the_results": {"notes": ["Relaxing moves P atoms by up to 1.5 Å, so the values are of a face that has rearranged, and may no longer end as it was cut.", "Another cut of this face gives 1.18 J/m².", "The remaining notes are on the crystal's structure and ground state.", "The ground state leaves out spin–orbit coupling, which is strong on Ru, and can change or remove the moments, and with them the order and any gap."]}, "run_times": {"this_property": ["The learned potential PET-OMat, first guess at the structure, which DFT may not use (21 atoms): 13 s on 4 vCPUs (Intel Xeon).", "The learned potential PET-OMat, screening and relaxations of candidate slabs, 4 runs: from 4.0 min (at most 96 atoms, 1 face) to 9.5 min (at most 96 atoms, 13 faces) on 16 vCPUs (Intel Xeon), summing to 24 min.", "r²SCAN relaxation in a fixed cell, 5 runs (spin-polarised, cell with vacuum): from 6.3 min (42 atoms, 40 k-points, 9 steps) to 14 min (84 atoms, 20 k-points, 15 steps) on 16 vCPUs (AMD EPYC), summing to 45 min.", "r²SCAN single point, 10 runs (spin-polarised): from 2.0 min (21 atoms, 840 k-points) to 10 min (63 atoms, 72 k-points, cell with vacuum) on 16 vCPUs (AMD EPYC), summing to 52 min.", "Together these used 32 vCPU-hours.", "These runs were for 5 cuts of its faces together."]}}